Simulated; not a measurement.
{"formula": "PrMoO4Br", "space_group": "P-1", "property": "Bader charges", "method": {"name": "r²SCAN, with Bader's analysis of the density", "program": "our DFT code", "known_error": "In our tests on ten compounds of lanthanides with 4f in the core, our DFT code's charge on the lanthanide was 0.03 to 0.08 e higher than VASP's, and no other element's differed by more."}, "notes": ["Sites are numbered by element in the order of the structure's list, and are given only where an element's atoms differ by 0.05 e or more.", "A Bader charge is not an oxidation state: in a salt it's usually smaller, and in an alloy it also counts how the atoms share the space.", "Our own script averages the atoms' charges, and gives any maximum of the density on a bond between two like atoms of a non-metal or metalloid to those atoms.", "The remaining notes are on the crystal's structure and ground state.", "The crystal lies 9 meV per atom above another structure of this formula, one built by analogy with a form of LaMoO₄Br, in space group Pc.", "A real form can lie above another if it is made at high pressure or temperature. DFT can also misrank two forms, as r²SCAN puts rutile above anatase, and hcp Co above bcc.", "Pr is calculated as trivalent, with its 4f electrons held in the core, so their moment and levels are left out. Its PAW file is pslibrary's, regenerated with an added f projector that was set by agreement with VASP.", "Pr's filled 4f level can really lie above the anions' bands, and narrow the gap greatly.", "The gap in r²SCAN is usually too narrow, unless a real 4f level lies inside it."], "structure": {"cell": {"a": 7.013, "b": 7.493, "c": 11.352, "alpha": 106.46, "beta": 106.72, "gamma": 92.34}, "sites": [["Pr", "2i", 0.1039, 0.3581, 0.2318], ["Pr", "2i", 0.1443, 0.1261, 0.7309], ["Mo", "2i", 0.2334, 0.82, 0.1341], ["Mo", "2i", 0.2742, 0.59, 0.6313], ["O", "2i", 0.1079, 0.0199, 0.1784], ["O", "2i", 0.1246, 0.6645, 0.1991], ["O", "2i", 0.1641, 0.7924, 0.6962], ["O", "2i", 0.1764, 0.7336, 0.9663], ["O", "2i", 0.1825, 0.5104, 0.4622], ["O", "2i", 0.1888, 0.4313, 0.7019], ["O", "2i", 0.4647, 0.3684, 0.3218], ["O", "2i", 0.4932, 0.8699, 0.2065], ["Br", "2i", 0.2451, 0.0373, 0.4818], ["Br", "2i", 0.3068, 0.2899, 0.0197]], "relaxed_in": "r²SCAN", "starting_structure": "a calculated one from the Materials Project"}, "values": {"mean_charges_e": {"Pr": 2.29, "Mo": 2.76, "O": -1.08, "Br": -0.71}, "charges_of_unlike_sites_e": {"Pr1": 2.34, "Pr2": 2.25, "O1": -1.13, "O2": -1.14, "O3": -1.14, "O4": -1.03, "O5": -1.06, "O6": -1.11, "O7": -1.03, "O8": -1.04}, "mean_basin_volumes_Å3": {"Pr": 17.6, "Mo": 11.0, "O": 17.0, "Br": 38.2}}, "ground_state": {"method": "r²SCAN", "program": "our DFT code", "energy_above_hull_meV_per_atom": 9, "magnetic_order_without_4f_moments": "none"}, "run_times": {"this_property": ["Our DFT code, r²SCAN single point with Bader charges (28 atoms, 96 k-points): 41 s on 16 vCPUs (AMD EPYC)."]}}